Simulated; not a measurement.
{"formula": "ScNi3Cu2", "space_group": "P6/mmm", "property": "plasma frequency and Fermi velocity", "method": {"name": "r²SCAN", "program": "The DFT code and BoltzTraP2 26.3.1", "known_error": "In our tests on 28 metals, its plasma frequencies missed the measured ones by 13% in the median and were mostly too high, most of all in the magnets Fe and FeSn, at 1.7 and 2.6 times the measured."}, "notes": ["BoltzTraP2 interpolated the bands from 480 irreducible k-points. The sums over the Fermi surface are at 300 K, without spin–orbit coupling. The plasma frequency is Drude's, unscreened. All electrons are taken to have one mean free path λ, which isn't calculated. Correlations that make electrons heavier are left out."], "structure": {"cell": {"a": 4.759, "c": 3.939}, "sites": [["Sc", "1a", 0, 0, 0], ["Ni", "3g", 0.5, 0, 0.5], ["Cu", "2c", "1/3", "2/3", 0]], "relaxed_in": "r²SCAN", "starting_structure": "a calculated one from the Alexandria database"}, "values": {"plasma_frequency_eV": 4.16, "rms_fermi_velocity_1e5_m_per_s": 3.43, "resistivity_times_mean_free_path_1e-16_ohm_m2": 10.4, "lowest_plasma_frequency_eV": 3.83, "highest_plasma_frequency_eV": 4.75, "resistivity_times_mean_free_path_along_best_axis_1e-16_ohm_m2": 8.77, "resistivity_times_mean_free_path_along_worst_axis_1e-16_ohm_m2": 11.5}, "ground_state": {"method": "r²SCAN", "program": "dft", "energy_above_hull_meV_per_atom": 77, "magnetic_order": "none"}, "notes_on_the_results": {"notes": ["The plasma frequency is 3.83 eV in the ab plane and 4.75 along c, with a root mean square of 4.16. On their own k-mesh, these sums have 0.72 states per eV and atom at the Fermi level.", "The resistivity times λ is 11.5 × 10⁻¹⁶ Ω m² in the ab plane and 8.77 along c, with a harmonic mean of 10.4."]}, "run_times": {"this_property": ["r²SCAN single point with band energies, 4 runs (6 atoms, 640 k-points): from 19 s (bands at 98 k-points) to 24 s (bands at 320 k-points) on 4 vCPUs, summing to 86 s.", "r²SCAN single point with band energies (6 atoms, 640 k-points, bands at 480 k-points): 6 s on 16 vCPUs (AMD EPYC).", "BoltzTraP2, band interpolation and Boltzmann transport, 3 runs (6 atoms, 8 bands): from 6 s (98 irreducible k-points) to 7 s (480 irreducible k-points) on 4 vCPUs (Intel Xeon), summing to 19 s.", "Together these used 8.6 vCPU-minutes."]}}